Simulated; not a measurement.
{"formula": "Mg8Au2Ga3", "space_group": "Cmmm", "property": "optical response and colour of a metal", "method": {"name": "r²SCAN", "program": "dft", "known_error": "In our tests on 21 metals, its reflectance near 633 nm missed the measured one by 4 percentage points in the median, but by 19 to 28 in copper, TiN and AuAl₂, and in an earlier test by 38 in VN."}, "notes": ["The spectrum is that of independent particles, without local fields or spin–orbit coupling. The free electrons' damping isn't calculated, but taken as 0.1 eV. The transitions between bands are smeared by 0.1 eV, and their lifetimes, which would smooth peaks and dips, are left out.", "A reflectance is a flat surface's at normal incidence, and the colour is that of its mirror reflection in daylight. They and ε are means over polarisations. The film is free-standing and has that mean ε, and the sunlight is AM1.5G. The sphere is far smaller than the wavelength, and a value for a range is a mean over photon energy. The dip is the lowest clear local minimum from 390 to 750 nm, and its place is only rough.", "The lowest plasmon is taken as the first energy at which ε₁ rises through zero with an ε₂ under 2, or under 5 if that zero is sharp. The strongest peak of energy loss can lie far higher. Over 8 eV ε₁ often grazes zero, so the plasmon can be many eV wide, and another zero could have counted. Its energy hasn't been tested against measurement."], "structure": {"cell": {"a": 9.11, "b": 13.06, "c": 4.556}, "sites": [["Mg", "4i", 0, 0.1288, 0], ["Mg", "4i", 0, 0.3668, 0], ["Mg", "8q", 0.2577, 0.3697, 0.5], ["Au", "4j", 0, 0.2519, 0.5], ["Ga", "2c", 0.5, 0, 0.5], ["Ga", "4g", 0.2493, 0, 0]], "relaxed_in": "r²SCAN", "starting_structure": "a calculated one from the Alexandria database"}, "values": {"unscreened_plasma_energy_of_free_electrons_eV": 4.94, "least_unscreened_plasma_energy_over_polarisations_eV": 4.43, "polarisation_of_plasmon_and_onset": "along c", "lowest_plasmon_eV": 11.35, "interband_onset_eV": null, "reflectance_percent": {"450 nm": 65, "550 nm": 73, "633 nm": 77, "650 nm": 77}, "permittivity_at_633_nm": {"ε1": -19, "ε2": 16}, "dip_in_reflectance": {"wavelength_nm": 420, "reflectance_percent": 62}, "interband_ε2": {"0.5 eV": 114, "0.75 eV": 97, "1 eV": 60, "1.25 eV": 37, "1.5 eV": 29, "2 eV": 15, "3 eV": 11, "5 eV": 2.4}, "plasmonic_quality_−ε1/ε2_at_633_nm": 1.2, "colour_CIELAB": {"L*": 89, "a*": 0, "b*": 7, "C*": 7}, "sunlight_absorbed_by_an_opaque_piece_percent": 24, "daylight_through_a_10_nm_film_percent": 25, "width_of_hyperbolic_range_eV": 0.0, "absorption_of_a_small_sphere_in_water_um2_per_um3": {"400 to 700 nm": 16, "700 to 1350 nm": 2.7}, "mean_interband_ε2_from_800_to_2500_nm": 65}, "ground_state": {"method": "r²SCAN", "program": "dft", "energy_above_hull_meV_per_atom": 57, "magnetic_order": "none"}, "notes_on_the_results": {"notes": ["The free electrons' plasma energy is 4.94 eV (4.4 along a, 4.5 along b and 5.8 along c). The plasmon is given for light polarised along c, where the crystal conducts best. With the transitions between bands, the lowest plasmon lies at 11.35 eV, where that polarisation's ε₁ rises through zero and ε₂, with the free electrons' part, is 0.49.", "For light polarised along c, the ε₂ of the transitions between bands is already over 1 at 0.3 eV, the lowest energy that is looked at, so no onset is given. A clear window, in which it stays under 1 just above the plasmon, is looked for only where the plasmon lies under 5 eV.", "At 633 nm, depending on the polarisation, it reflects 73% along a, 77% along b and 80% along c, a contrast of 6 points by the unrounded values.", "The absorption of a small sphere of it in water has no strong, clear peak between 0.5 and 5 eV, but rises to 216 μm² per μm³ by 5 eV. The sphere's plasmon needs ε₁ near −3.5 and a small ε₂."]}, "run_times": {"this_property": ["r²SCAN single point with independent-particle optics (13 atoms, 240 k-points, 120-point k-mesh for the optics, 159 bands, k·p interpolation between the k-points): 1.9 min on 4 vCPUs (AMD EPYC)."]}}